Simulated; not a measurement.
{"formula": "MgSc2SnO6", "space_group": "R3", "property": "surface energy and band edges", "of": {"face": "(1 0 -1 1)", "terminations": ["Mg, with O at 0.43 Å beneath it as cut", "O, with Sc at 0.43 Å, O at 0.84 Å, O at 1.26 Å and Sn at 1.70 Å beneath it as cut"]}, "method": {"name": "r²SCAN on a slab", "program": "dft"}, "notes": ["The cut breaks 11.4 Mg–O (2.06 to 2.19 Å) and 11.4 Sc–O (2.05 to 2.21 Å) bonds per nm², for the two new faces together.", "The slab's two sides differ, so its energy and stress are their means, and any pair of numbers is in the order of the terminations.", "The slab is bare and stoichiometric. A learned potential (PET-OMat) chose its cut.", "The values leave out spin–orbit coupling.", "The remaining notes are on the crystal's structure and ground state.", "The gap in r²SCAN is typically 20 to 30% too narrow, by our tests."], "caution": "Some of these results are doubtful; see the notes after them.", "structure": {"cell": {"a": 5.295, "c": 14.203}, "sites": [["Mg", "3a", 0, 0, 0], ["Sc", "3a", 0, 0, 0.2128], ["Sc", "3a", 0, 0, 0.7119], ["Sn", "3a", 0, 0, 0.5037], ["O", "9b", 0.0024, 0.704, 0.6043], ["O", "9b", 0.009, 0.3074, 0.1055]], "relaxed_in": "r²SCAN", "starting_structure": "a calculated one from the Alexandria database", "slab": {"atoms": 50, "thickness_A": 21.8, "surface_cell": {"a": 5.29, "b": 5.64, "gamma": 118.0}}}, "values": {"mean_surface_energy_J_per_m2": null, "ionisation_energy_eV": null, "electron_affinity_eV": null}, "ground_state": {"method": "r²SCAN", "program": "dft", "energy_above_hull_meV_per_atom": 41, "magnetic_order": "none"}, "notes_on_the_results": {"notes": ["As cut, the slab has an electric field inside, from a polar cut or from charge that passes between its sides, and it wasn't relaxed. Another termination of this face needn't have one. Such a field tilts a slab's levels, and makes its energy depend on its thickness. So its figures are unreliable, and none is given as a value."], "on_the_method": {"known_error": "None applies, since it gives no value."}}, "run_times": {"this_property": ["The learned potential PET-OMat, first guess at the structure, which DFT may not use (10 atoms): 8 s on 4 vCPUs (Intel Xeon).", "The learned potential PET-OMat, screening and relaxations of candidate slabs, 6 runs (at most 128 atoms): from 1.7 min (1 face) to 8.1 min (14 faces) on 16 vCPUs (AMD EPYC), summing to 20 min.", "r²SCAN single point, 18 runs: from 18 s (50 atoms, 16 k-points, cell with vacuum) to 5.3 min (90 atoms, 55 k-points, cell with vacuum) on 16 vCPUs (Intel Xeon), summing to 28 min.", "r²SCAN single point, 7 runs: from 14 s (10 atoms, 96 k-points) to 49 s (40 atoms, 6 k-points, cell with vacuum) on 4 vCPUs (Intel Xeon), summing to 2.3 min.", "r²SCAN relaxation in a fixed cell, 2 runs (9 k-points, cell with vacuum): 50 s (40 atoms, 8 steps) and 62 s (60 atoms, 6 steps) on 16 vCPUs (Intel Xeon).", "r²SCAN single point with band energies (60 atoms, 12 k-points, bands at 29 k-points, cell with vacuum): 94 s on 16 vCPUs (Intel Xeon).", "r²SCAN single point with band energies (10 atoms, 4×4×4 k-mesh, bands at 1 k-point): 7 s on 4 vCPUs (Intel Xeon).", "HSE06 single point with band energies (10 atoms, 4×4×4 k-mesh, bands at 2 k-points): 17 s on 16 vCPUs (AMD EPYC).", "HSE06 single point (40 atoms, 6 k-points, cell with vacuum): 56 s on 16 vCPUs (AMD EPYC).", "Together these used 14 vCPU-hours.", "These runs were for 7 cuts of its faces together."]}}